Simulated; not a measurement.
{"conductor": "Al3Lu (L12)", "fault": "antiphase boundary on (1 1 1), with the vector 1/2[1 -1 0]", "series": ["Planar faults in Al3Lu (L12)"], "method_of_the_energies": "Plane-wave PAW DFT in our DFT code, at 0 K, without vibrations or spin–orbit coupling. The periodic cell has 72 atoms, and two faults about 22 Å apart, which an inversion makes alike. r²SCAN relaxed its atoms (to 0.015 eV/Å, on a coarser mesh, and without the program's test for saddles) and its third vector. The energies are single points on a mesh of 404 k-points in the whole zone, in 2 layers along the normal, with a Gaussian smearing of 0.15 eV extrapolated to none, and with the search for lower electronic states on. Those in PBEsol and RPBE are on r²SCAN's structures, scaled evenly to each method's own bulk volume. The plane waves fade out smoothly around 450 eV in r²SCAN, 450 eV in PBEsol and 450 eV in RPBE. The fault's energy is the excess over the perfect crystal, on the same k-points in the plane, so that much of their error cancels.", "method_of_the_resistance": "Landauer transmission at zero bias between two semi-infinite perfect crystals, from plane-wave PAW DFT in our DFT code, in r²SCAN, PBEsol and LAK (the meta-GGA of Lebeda, Aschebrock and Kümmel), all on one structure. The junction's potential comes from a slab of 88 atoms, with about 15 Å or more of each crystal, k-points that span 38 Å or more, a Gaussian smearing of 0.1 eV and no search for lower electronic states. The program then solved that slab again with Fermi–Dirac occupations at 300 K, on k-points that it chose for an error of 2% in the resistance (400 inequivalent ones in r²SCAN, where the table of runs counts the first run's). Each crystal's potential comes from a bulk run of its own. The plane waves fade out smoothly around 300 eV in r²SCAN, 300 eV in PBEsol and 570 eV in LAK. The conductance per area, G, is averaged over the electrons' energies at 300 K, with the atoms at rest, and is summed over 947 inequivalent k-points in r²SCAN, which the program refined. With G₁ and G₂ the perfect crystals' ballistic conductances, the specific resistance is 1/G − (1/G₁ + 1/G₂)/2, a formula that takes the arriving electrons' directions to be randomised. 1 fΩ m² is 10⁻¹⁵ Ω m². The junction is one fault of the periodic cell, cut midway to the next on each side, and not relaxed again.", "structure_found_by": "The crystal above a plane was moved by the vector. r²SCAN relaxed that from a shaken start, in its smallest repeat. So it's the sharp fault, with no search for a wider or rebuilt one.", "tests": "For four faults in Cu, Ru and NiAl, a cell about 1.5 times as long, on finer meshes, changed the energy by under 1% and the resistance by under 3%. On 15 ordered grain boundaries in 11 conductors, 25 Å of each crystal in the slab changed the resistance by at most 0.5%. As a second code, SIESTA with TBtrans repeated 21 of our smaller general boundaries and faults in PBEsol, on the same structures and by the same formula. Of those, 9 had guests, and all were drawn at random. Our DFT code's whole resistance differed from SIESTA's by a median 0.9%, and by at most 19%.", "lab_check": "We found no usable measurement of the resistance of a boundary or fault in such a compound. On elemental metals' clean boundaries this method missed its lab check, as in earlier studies, since real polycrystals resisted up to several times as much. These energies haven't been compared with measurements.", "geometry": {"r²SCAN_lattice_constants_A": [4.16, 4.16, 4.16], "further_slide_as_it_relaxed_A": 0.2}, "energy_J_m2": {"r²SCAN": 0.671, "PBEsol": 0.616, "RPBE": 0.519}, "resistance": {"r²SCAN": {"specific_resistance_fOhm_m2": 1.26, "conductance_per_fOhm_m2": 0.3229, "perfect_crystal's_ballistic_conductance_per_fOhm_m2": 0.544, "percent_of_channels_reflected": 40.6, "program's_estimate_of_the_k_sum's_error_in_the_conductance_percent": 1.1}, "PBEsol": {"specific_resistance_fOhm_m2": 1.27, "conductance_per_fOhm_m2": 0.3331, "perfect_crystal's_ballistic_conductance_per_fOhm_m2": 0.578, "percent_of_channels_reflected": 42.4, "program's_estimate_of_the_k_sum's_error_in_the_conductance_percent": 1.3}, "LAK": {"specific_resistance_fOhm_m2": 1.21, "conductance_per_fOhm_m2": 0.3263, "perfect_crystal's_ballistic_conductance_per_fOhm_m2": 0.54, "percent_of_channels_reflected": 39.6, "program's_estimate_of_the_k_sum's_error_in_the_conductance_percent": 1.1}}, "its_range_across_methods_as_percent_of_their_mean": 4.6, "resistivity_that_one_such_fault_across_a_line_every_10_nm_would_add_uOhm_cm": {"r²SCAN": 12.6, "PBEsol": 12.7, "LAK": 12.1}, "copper_by_the_same_methods": {"of": "the mean of six asymmetric high-angle grain boundaries", "specific_resistance_fOhm_m2": {"r²SCAN": 0.185, "PBEsol": 0.184, "LAK": 0.19}, "this_one's_over_that": {"r²SCAN": 6.8, "PBEsol": 6.9, "LAK": 6.4}}, "the_fault": {"about": "In r²SCAN, against the perfect crystal with as many atoms. An atom is disturbed if its dozen or so nearest neighbours lie, as a root mean square, over 0.29 Å from their places on either side, where one of the wrong element counts as missing.", "repeat's_area_A2": 30.0, "excess_volume_A3_per_A2": 0.22, "disturbed_atoms_per_nm2": 26.7, "thickness_of_their_layer_A": 2.8, "change_in_pairs_within_3.55_A_per_nm2": {"Al–Al": 3.3, "Al–Lu": -6.7, "Lu–Lu": 3.3}, "shortest_distances_A": {"Al–Al": {"here": 2.82, "in_the_bulk": 2.94}, "Al–Lu": {"here": 2.87, "in_the_bulk": 2.94}, "Lu–Lu": {"here": 3.19, "in_the_bulk": 4.16}}, "roomiest_hole's_distance_to_its_atoms_A": {"here": 2.11, "in_the_bulk": 2.08}}, "structure": {"repeat_in_the_plane_A": [[5.883, 0.0, 0.0], [2.9415, 5.0948, 0.0]], "lower_crystal": {"fills_the_heights_below_A": -1.201, "vectors_A": [[-2.9415, -5.0948, 0.0], [2.9415, -5.0948, 0.0], [0.0, -3.3965, 2.4017]], "atoms_A": [["Lu", 0.0, 3.397, -2.402], ["Al", 1.471, 2.547, 0.0], ["Al", -1.471, 2.547, 0.0], ["Al", 0.0, 5.095, 0.0]]}, "atoms_between_A": [["Al", 1.471, 2.547, 0.0], ["Al", 4.412, 2.547, 0.0], ["Al", 2.942, 0.0, 0.0], ["Lu", 0.0, 0.0, 0.0], ["Lu", 2.94, 1.699, 2.392], ["Al", 7.357, 4.249, 2.409], ["Al", 4.407, 4.249, 2.412], ["Al", 5.882, 1.694, 2.412], ["Al", 2.941, 3.399, 4.807], ["Al", 4.412, 0.85, 4.808], ["Al", 1.478, 0.855, 4.815], ["Lu", 5.881, 3.398, 4.819], ["Al", 4.419, 2.553, 7.205], ["Al", 7.342, 2.549, 7.219], ["Al", 5.877, 5.087, 7.219], ["Lu", -0.004, -0.001, 7.242], ["Lu", 2.969, 1.716, 9.534], ["Al", 7.37, 4.257, 9.719], ["Al", 4.444, 4.258, 9.753], ["Al", 5.908, 1.722, 9.753], ["Al", 3.056, 3.471, 12.083], ["Al", 4.533, 0.914, 12.084], ["Al", 6.014, 3.473, 12.119], ["Lu", 1.589, 0.919, 12.303], ["Lu", 4.562, 2.636, 14.595], ["Al", 3.1, 0.086, 14.618], ["Al", 1.623, 2.644, 14.618], ["Al", 0.14, 0.082, 14.632], ["Lu", 7.501, 4.333, 17.018], ["Al", 3.081, 1.781, 17.023], ["Al", 6.029, 1.786, 17.029], ["Al", 4.559, 4.331, 17.03], ["Al", 3.093, 3.482, 19.425], ["Al", 4.56, 0.941, 19.425], ["Al", 6.027, 3.482, 19.428], ["Lu", 1.619, 0.937, 19.446], ["Al", 3.089, 0.088, 21.837], ["Al", 0.148, 0.088, 21.837], ["Al", 1.618, 2.635, 21.837], ["Lu", 4.56, 2.635, 21.837]], "upper_crystal": {"fills_the_heights_above_A": 23.038, "vectors_A": [[-2.9415, -5.0948, 0.0], [2.9415, -5.0948, 0.0], [0.0, -3.3965, 2.4017]], "atoms_A": [["Lu", 1.618, 0.937, 19.436], ["Al", 3.089, 0.088, 21.837], ["Al", 0.148, 0.088, 21.837], ["Al", 1.618, 2.635, 21.837]]}}, "run_times": ["r²SCAN relaxation of the bulk, in our DFT code (4 atoms): 10 s on one H100.", "r²SCAN relaxation of the faulted cell, in our DFT code (72 atoms): 160 s on 16 vCPUs (Intel Xeon).", "r²SCAN single points of the grains' perfect crystals, in our DFT code, 2 runs (4 atoms): 9 to 160 s each on 16 vCPUs (AMD EPYC 9R45, Intel Xeon 6975P-C).", "r²SCAN single point of the bicrystal, in our DFT code (72 atoms): 38 s on one H100.", "PBEsol relaxation of the bulk, in our DFT code (4 atoms): 11 s on 16 vCPUs (Intel Xeon).", "PBEsol single point of the bicrystal, in our DFT code (72 atoms): 31 s on one H100.", "PBEsol single points of the grains' perfect crystals, in our DFT code (4 atoms): 99 s on 16 vCPUs (Intel Xeon 6975P-C).", "RPBE relaxation of the bulk, in our DFT code (4 atoms): 8 s on 16 vCPUs (AMD EPYC).", "RPBE single point of the bicrystal, in our DFT code (72 atoms): 36 s on one H100.", "RPBE single points of the grains' perfect crystals, in our DFT code (4 atoms): 185 s on 16 vCPUs (Intel Xeon Platinum 8259CL).", "r²SCAN transmission in our DFT code (88 atoms): 113 s on one H100.", "PBEsol transmission in our DFT code (88 atoms): 103 s on one H100.", "LAK transmission in our DFT code (88 atoms): 319 s on one H100."]}